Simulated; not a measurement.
{"formula": "TaMoS4", "space_group": "Cmm2", "property": "one free layer's structure and bands, and the energy to peel it off the crystal", "method": {"name": "r²SCAN+rVV10, with HSE06 for the gap that is marked so", "program": "dft", "known_error": "Layers with moments or a Hubbard U are all but untested against measurement, and in our tests of r²SCAN+rVV10 on others its exfoliation energies lay within the wide scatter of measurements for three crystals and 35% under the one measurement for a fourth, the gaps of 11 monolayers were on average a fifth narrower than tunnelling spectra give on a substrate (which itself narrows them), and the ionisation energies of three dichalcogenides were within 0.15 eV of the usual values on a substrate, so that with the narrow gaps their affinities came out 0.4 to 0.6 eV too large, while wide-gap BN's ionisation energy was 1.5 eV too small. Those tests were all without HSE06."}, "notes": ["The gap is called direct or indirect in the zone of the layer's magnetic cell.", "Here k is in the reciprocal vectors of the layer's cell.", "The layer's other figures leave out spin–orbit coupling.", "The free layer keeps the order of spins that it has within the crystal, and no other was tried.", "The shortest contact between the crystal's layers is S–S.", "The layer was relaxed with about 14 Å of vacuum between its images, keeping its symmetry, and wasn't tested for distortions or unstable vibrations. Its cell is converged to about 0.3% by its stress, with any steps made between relaxations in fixed cells.", "The space group and the ground state are the bulk crystal's, as are the sizes of the errors in the later notes, though their warnings about the method hold for the layer too.", "The remaining notes are on the crystal's structure and ground state.", "r²SCAN+rVV10 can choose the wrong magnetic order, or give one to a crystal that really has none."], "caution": "Some of these results are doubtful; see the notes after them.", "values": {"exfoliation_energy_meV_per_Å2": 22.3, "exfoliation_energy_meV_per_atom": 69, "exfoliation_energy_from_a_better_stacking_meV_per_Å2": 24.2, "layer_band_gap_eV": 0.24, "layer_gap_is_direct": false, "layer_least_direct_gap_eV": 0.37, "layer_valence_top_at": "a point near k = (0.46, −0.21)", "layer_conduction_bottom_at": "M", "layer_band_gap_hse06_eV": 0.7, "layer_band_gap_with_spin_orbit_eV": 0.22, "layer_ionisation_energy_eV": 6.24, "layer_electron_affinity_eV": 6.0, "layer_magnetic_order": "antiferromagnetic", "layer_thickness_between_outermost_nuclei_Å": 3.12, "layer_strain_when_freed_percent": {"least": -0.1, "greatest": 0.2}, "layer_spacing_in_the_crystal_Å": 6.18, "shortest_contact_between_layers_Å": 3.46}, "structure": {"free_layer": {"layer_group_in_its_standard_setting": "pm2m", "cell": {"a": 6.534, "b": 6.534, "gamma": 120.02}, "columns": ["element", "x", "y", "height_Å", "moment_within_its_sphere_μB"], "atoms": [["Ta", 0.0015, 0.9985, 0.0, 0.0], ["Ta", 0.5015, 0.4985, 0.0, 0.0], ["Mo", 0.4967, 0.0033, 0.0, 0.28], ["Mo", 0.9967, 0.5033, 0.0, -0.28], ["S", 0.3333, 0.1667, -1.562, -0.01], ["S", 0.8333, 0.6667, -1.562, 0.01], ["S", 0.3305, 0.6695, -1.524, 0.0], ["S", 0.8305, 0.1695, -1.524, 0.0], ["S", 0.3305, 0.6695, 1.524, 0.0], ["S", 0.8305, 0.1695, 1.524, 0.0], ["S", 0.3333, 0.1667, 1.562, -0.01], ["S", 0.8333, 0.6667, 1.562, 0.01]], "relaxed_in": "r²SCAN+rVV10"}, "bulk_crystal": {"cell": {"a": 3.268, "b": 12.354, "c": 5.647}, "sites": [["Ta", "2a", 0, 0, 0], ["Mo", "2b", 0, 0.5, 0.4913], ["S", "4e", 0, 0.1235, 0.6582], ["S", "4e", 0, 0.3737, 0.1638]], "relaxed_in": "r²SCAN+rVV10", "starting_structure": "a calculated one from the Open Quantum Materials Database"}}, "ground_state": {"method": "r²SCAN+rVV10", "program": "dft", "energy_above_hull_meV_per_atom": 14, "magnetic_order": "antiferromagnetic"}, "notes_on_the_results": {"notes": ["By an estimate from runs of rigid layers, the crystal would gain 1.9 meV/Å² by sliding its layers to another stacking.", "Where the edges lie is less sure than the gap, since other valleys may come close.", "In HSE06, by the DFT code, at the same positions and without spin–orbit coupling, the layer's gap is 0.70 eV. The crystal's gap in HSE06 is 0.55 eV.", "In the DFT code's r²SCAN+rVV10, the layer's gap is 0.22 eV with spin–orbit coupling and 0.24 eV without. The run with the coupling was started with the spins along the layer's normal.", "The cell given is the layer's magnetic one, with 2 times the area of its chemical cell.", "The remaining notes are on the crystal's structure and ground state.", "Another structure of this formula, one from the Materials Project in space group Pm, lies 6 meV per atom below the crystal.", "In r²SCAN+rVV10, a gap as narrow as this crystal's is often half the real one, or less."]}, "run_times": {"this_property": ["r²SCAN+rVV10 single point, 28 runs (12 atoms, spin-polarised): from 13 s (81 k-points, cell with vacuum) to 3.8 min (891 k-points) on 16 vCPUs, summing to 54 min.", "r²SCAN+rVV10 single point (12 atoms, 25 k-points, spin-polarised, cell with vacuum): 48 s on 4 vCPUs (Intel Xeon).", "r²SCAN+rVV10 relaxation in a fixed cell, 4 runs (12 atoms, 81 k-points, spin-polarised, cell with vacuum): from 19 s to 27 s (both of those: 4 steps) on 16 vCPUs, summing to 91 s.", "r²SCAN+rVV10 single point with band energies, 5 runs (12 atoms, spin-polarised, cell with vacuum): from 22 s (25 k-points, bands at 49 k-points) to 43 s (25 k-points, bands at 48 k-points) on 16 vCPUs, summing to 2.7 min.", "HSE06 single point with band energies, 9 runs (12 atoms, spin-polarised): from 31 s (30 k-points, bands at 8 k-points) to 2.0 min (12 k-points, bands at 13 k-points) on 16 vCPUs, summing to 8.8 min.", "HSE06 single point with band energies (12 atoms, 12 k-points, bands at 5 k-points, spin-polarised): 71 s on 32 vCPUs (Intel Xeon).", "PBEsol+U single point, 4 runs (12 atoms, spin-polarised): from 15 s (18 k-points) to 21 s (9 k-points, cell with vacuum) on 4 vCPUs (Intel Xeon), summing to 70 s.", "PBEsol+U search for the lowest filling of the orbitals, 2 runs (12 atoms, spin-polarised, light settings): 45 s (18 k-points) and 65 s (9 k-points, cell with vacuum) on 4 vCPUs (Intel Xeon).", "r²SCAN+rVV10+SOC single point with band energies (12 atoms, 24 k-points, bands at 13 k-points, cell with vacuum): 17 s on 16 vCPUs (AMD EPYC).", "Together these used 19 vCPU-hours."]}}